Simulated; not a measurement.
{"formula": "ScRh3", "space_group": "P6_3/mmc", "property": "electric field gradients and quadrupole couplings", "method": {"name": "r²SCAN", "program": "dft", "known_error": "In our tests on 74 crystals, 83 quadrupole couplings of various elements lay typically 10% from the measured ones, and within 25% four times in five, though small ones can be far off."}, "notes": ["The gradients are for atoms at rest. Vzz is the tensor's principal value of largest size. A coupling is the size of eQVzz/h, for the isotope's tabulated quadrupole moment Q (Stone, IAEA, INDC(NDS)-0833, 2021)."], "caution": "Some of these results are doubtful; see the notes after them.", "values": {"sites": {"Sc": {"Vzz_1e21_V_per_m2": -0.25, "asymmetry": 0.0, "Vzz_axis": "along c", "isotope": "45Sc", "quadrupole_coupling_size_MHz": 1.35, "highest_NQR_line_MHz": 0.288}, "Rh": {"Vzz_1e21_V_per_m2": -2.82, "asymmetry": 0.11}}}, "structure": {"cell": {"a": 5.557, "c": 4.448}, "sites": [["Sc", "2c", "1/3", "2/3", 0.25], ["Rh", "6h", 0.8368, 0.6736, 0.25]], "relaxed_in": "r²SCAN", "starting_structure": "a calculated one from the Alexandria database"}, "ground_state": {"method": "r²SCAN", "program": "dft", "energy_above_hull_meV_per_atom": 28, "magnetic_order": "none"}, "notes_on_the_results": {"notes": ["At Rh, a coarser mesh of k-points may change the gradient by up to a quarter, or by 0.04 × 10²¹ V/m² where it is small.", "The remaining notes are on the crystal's structure and ground state.", "The crystal lies 28 meV per atom above another structure of this formula, a measured one (COD 2310176) in space group Pm-3m."]}, "run_times": {"this_property": ["r²SCAN single point with electric field gradients (8 atoms, 4,050 k-points): 14 s on 16 vCPUs (Intel Xeon).", "r²SCAN single point with electric field gradients (8 atoms, 2,016 k-points): 42 s on 4 vCPUs (Intel Xeon).", "Together these used 6.5 vCPU-minutes."]}}